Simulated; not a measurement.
{"formula": "La5AgS8", "space_group": "I-4", "property": "Seebeck coefficient against doping and temperature", "of": {"carriers": "electrons"}, "method": {"name": "Boltzmann equation at a constant relaxation time, on HSE06's bands with spin–orbit coupling, as our own script fitted them to its levels and r²SCAN's", "program": "The DFT code and BoltzTraP2 26.3.1", "known_error": "In our only tests with gaps over 1 eV in r²SCAN, on three oxides and TiCoSb, whose gaps reach 2.2 eV, it fell short of all 14 measured coefficients, typically by a third."}, "notes": ["BoltzTraP2 interpolated the bands from 120 k-points that symmetry leaves distinct, and misses further points near the edges by about 2 meV.", "Each mass is that of one parabolic band with as many electrons and the same conductivity or Seebeck coefficient.", "The values without an axis are for grains of all orientations side by side.", "While one sign of carrier conducts, the coefficient depends on how the relaxation time changes with energy, and not on its length. The second set of values has scattering in proportion to the density of states, which in doped crystals missed measurements by more, nearly always falling short, and sometimes had the wrong sign.", "Doping only moves the Fermi level in the static crystal's bands, which is crude at 10²¹ per cm³. Phonon drag and polarons are left out, and whether the crystal can be so doped or so heated isn't calculated.", "The remaining notes are on the crystal's structure and ground state.", "r²SCAN puts Cu's and Ag's filled d levels too high, so such a compound's gap is typically 0.6 to 1.1 eV too narrow, and can close."], "caution": "Some of these results are doubtful; see the notes after them.", "structure": {"cell": {"a": 8.705, "c": 8.793}, "sites": [["Ag", "2a", 0, 0, 0], ["La", "2c", 0, 0.5, 0.25], ["La", "8g", 0.1331, 0.2508, 0.6322], ["S", "8g", 0.0677, 0.319, 0.9534], ["S", "8g", 0.0773, 0.1829, 0.3165]], "relaxed_in": "r²SCAN", "starting_structure": "a calculated one from the Materials Project"}, "values": {"net_doping_per_cm3": [1e+18, 1e+19, 1e+20, 1e+21], "seebeck_coefficient_microvolt_per_K": {"300 K": [-458, -264, -100, -38], "600 K": [-554, -357, -174, -75], "900 K": [-621, -424, -237, -108]}, "seebeck_coefficient_with_scattering_by_density_of_states_microvolt_per_K": {"300 K": [-402, -212, -58, 13], "600 K": [-490, -294, -111, 6], "900 K": [-544, -346, -156, -12]}, "seebeck_coefficient_by_axis_microvolt_per_K": {"a": {"300 K": [-458, -264, -100, -36], "600 K": [-554, -357, -175, -69], "900 K": [-620, -423, -234, -98]}, "c": {"300 K": [-460, -266, -99, -49], "600 K": [-552, -355, -172, -99], "900 K": [-627, -430, -245, -142]}}, "conductivity_over_relaxation_time_1e18_per_ohm_m_s": {"300 K": [0.036, 0.36, 3.3, 19], "600 K": [0.031, 0.31, 2.9, 18], "900 K": [0.026, 0.26, 2.5, 17]}, "conductivity_over_relaxation_time_by_axis_1e18_per_ohm_m_s": {"a": {"300 K": [0.043, 0.42, 3.9, 24], "600 K": [0.037, 0.37, 3.4, 22], "900 K": [0.031, 0.31, 2.9, 20]}, "c": {"300 K": [0.022, 0.22, 2.1, 10], "600 K": [0.02, 0.19, 1.8, 11], "900 K": [0.017, 0.16, 1.5, 12]}}, "fermi_level_above_the_conduction_band_bottom_eV": {"300 K": [-0.07, -0.01, 0.09, 0.33], "600 K": [-0.21, -0.08, 0.06, 0.31], "900 K": [-0.37, -0.19, 0.01, 0.28]}, "conductivity_mass_in_electron_masses": {"300 K": [0.78, 0.79, 0.86, 1.5], "600 K": [0.9, 0.9, 0.98, 1.5], "900 K": [1.1, 1.1, 1.1, 1.6]}, "seebeck_mass_in_electron_masses": {"300 K": [0.76, 0.76, 0.77, 1.3], "600 K": [0.8, 0.8, 0.83, 1.3], "900 K": [0.9, 0.9, 0.94, 1.3]}, "highest_power_factor_over_relaxation_time_1e10_W_per_m_K2_s": {"300 K": 3.5, "600 K": 10, "900 K": 20}, "doping_at_that_power_factor_per_cm3": {"300 K": 5e+19, "600 K": 1e+21, "900 K": 1e+21}, "seebeck_coefficient_at_that_power_factor_microvolt_per_K": {"300 K": -140, "600 K": -75, "900 K": -108}, "with_a_coefficient_of_at_least_100_microvolt_per_K": {"highest_power_factor_over_relaxation_time_1e10_W_per_m_K2_s": {"600 K": 9.2}, "doping_at_that_power_factor_per_cm3": {"600 K": 2e+20}, "seebeck_coefficient_at_that_power_factor_microvolt_per_K": {"600 K": -133}}, "gap_of_these_bands_eV": 2.43}, "ground_state": {"method": "r²SCAN", "program": "dft", "energy_above_hull_meV_per_atom": 28, "magnetic_order": "none"}, "notes_on_the_results": {"notes": ["The bands are r²SCAN's, corrected by a fit to HSE06's own levels at 35 k-points. Near the edges the fit misses a point that is left out of it by about 4 meV, on average.", "The bands have a gap of 2.43 eV, against a gap of 1.86 eV in r²SCAN with spin–orbit coupling. HSE06 places f bands only roughly, so these results would be unreliable if the narrow f bands of La lay near a band edge, which this calculation doesn't tell.", "Within 0.3 eV of their bottom, the conduction bands have minima at Γ (one valley).", "The highest power factor is sought among the dopings of 10¹⁷ to 10²¹ per cm³ that give the coefficient the carriers' own sign, and leave the Fermi level within 0.5 eV of the gap. At 600 and 900 K it is still rising at one of those limits. At 600 K its coefficient is under 100 μV/K in size, so the carriers' own conduction of heat would leave a poor thermoelectric."]}, "run_times": {"this_property": ["r²SCAN+SOC single point with band energies, 6 runs (14 atoms, 3×3×3 k-mesh): from 14 s (bands at 5 k-points) to 79 s (bands at 57 k-points) on 16 vCPUs, summing to 3.6 min.", "Gaussian-process model of a hybrid's correction to the bands, 3 runs: 1 to 2 s each on 4 vCPUs (AMD EPYC), summing to 4 s.", "HSE06+SOC single point with band energies, 2 runs (14 atoms, 16 k-points, light settings): 3.3 min (bands at 12 k-points) and 4.4 min (bands at 18 k-points) on 16 vCPUs (AMD EPYC).", "BoltzTraP2, band interpolation and Boltzmann transport (14 atoms, 26 bands, 120 irreducible k-points): 7 s on 4 vCPUs (AMD EPYC).", "BoltzTraP2, band interpolation and search for valleys (14 atoms, 26 bands, 120 irreducible k-points): 2 s on 4 vCPUs (AMD EPYC).", "Together these used 3.0 vCPU-hours."]}}